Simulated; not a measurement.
{"formula": "MgPdSn3", "space_group": "C2/m", "property": "plasma frequency and Fermi velocity", "method": {"name": "r²SCAN", "program": "The DFT code and BoltzTraP2 26.3.1", "known_error": "In our tests on 28 metals, its plasma frequencies missed the measured ones by 13% in the median and were mostly too high, most of all in the magnets Fe and FeSn, at 1.7 and 2.6 times the measured."}, "notes": ["BoltzTraP2 interpolated the bands from 5294 irreducible k-points. The sums over the Fermi surface are at 300 K, without spin–orbit coupling. The plasma frequency is Drude's, unscreened. All electrons are taken to have one mean free path λ, which isn't calculated. Correlations that make electrons heavier are left out.", "The remaining notes are on the crystal's structure and ground state.", "r²SCAN puts grey tin, the reference for Sn, about 0.1 eV per atom too far below white tin, the metal (against the real difference in Mehl et al., arXiv:2010.07168). So a metal's formation energy can be about 0.1 eV too high for each Sn atom, as our fit to measured intermetallics also finds, with a wide scatter. That changes its energy above the hull only where elemental Sn is a competing phase."], "structure": {"cell": {"a": 10.194, "b": 8.678, "c": 6.622, "beta": 126}, "sites": [["Mg", "4i", 0.0556, 0, 0.2606], ["Pd", "4i", 0.2582, 0, 0.1241], ["Sn", "4i", 0.4142, 0, 0.6605], ["Sn", "8j", 0.1969, 0.2009, 0.7349]], "relaxed_in": "r²SCAN", "starting_structure": "a calculated one from the Alexandria database"}, "values": {"plasma_frequency_eV": 4.23, "rms_fermi_velocity_1e5_m_per_s": 7.16, "resistivity_times_mean_free_path_1e-16_ohm_m2": 20.9, "lowest_plasma_frequency_eV": 3.35, "highest_plasma_frequency_eV": 5.3, "resistivity_times_mean_free_path_along_best_axis_1e-16_ohm_m2": 14.3, "resistivity_times_mean_free_path_along_worst_axis_1e-16_ohm_m2": 30.6}, "ground_state": {"method": "r²SCAN", "program": "dft", "energy_above_hull_meV_per_atom": 130, "magnetic_order": "none"}, "notes_on_the_results": {"notes": ["The plasma frequency is 5.30 eV at 3° from a, 3.78 along b and 3.35 at 3° from the normal to the ab plane, with a root mean square of 4.23. On their own k-mesh, these sums have 0.32 states per eV and atom at the Fermi level.", "The resistivity times λ is 14.3 × 10⁻¹⁶ Ω m² along a, 24.4 along b and 30.6 normal to the ab plane, with a harmonic mean of 20.9."]}, "run_times": {"this_property": ["r²SCAN single point with band energies, 12 runs (10 atoms, 6×6×6 k-mesh): from 13 s (bands at 251 k-points) to 53 s (bands at 1,764 k-points) on 16 vCPUs (AMD EPYC), summing to 5.3 min.", "BoltzTraP2, band interpolation and Boltzmann transport, 4 runs (10 atoms): from 5 s (5 bands, 100 irreducible k-points) to 17 s (6 bands, 1,902 irreducible k-points) on 4 vCPUs (AMD EPYC), summing to 36 s.", "BoltzTraP2, band interpolation and Boltzmann transport (10 atoms, 5 bands, 5,294 irreducible k-points): 66 s on 32 vCPUs (AMD EPYC).", "Together these used 2.0 vCPU-hours."]}}